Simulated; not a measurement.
{"material": "amorphous Si₀.₈Ba₀.₂O₁.₈ on 4H-SiC", "family": "amorphous insulators on GaN and silicon carbide", "design": {"channel": "4H-SiC", "host": "Si", "guest": "Ba", "share": 0.2, "nitrogen": 0}, "what": "one periodic stack of amorphous Si₀.₈Ba₀.₂O₁.₈ and 4H-SiC(0001), with two interfaces", "formula": "Ba7C120H24O75Si148", "method": "Quenched from the melt with the learned potential PET-MAD, and partly relaxed in r²SCAN with the channel's inner planes held. The barriers use this stack's line-up, HSE06 edges for the channel, and dielectric-dependent PBE0 edges for the vibrating glass. The channel is two mirrored halves, whose backs are capped with hydrogen and face each other across a gap.", "check_against_measurements": {"summary": "Barriers for holes were compared with 18 photoemission values from three groups, mostly of simple oxides on GaN. A change of insulator within one group's values was 0.63 eV off, against 1.03 eV for predicting no change, but among the metal oxides alone it was hardly better than predicting no change. Barriers for electrons failed the same check (1.6 eV off, no better than no change), and oxynitrides, the interface's own dipole and the other properties are unchecked.", "properties": {"barrier for holes": {"bar": "missed, with an error in a change of 0.63 eV, where 0.5 was allowed and predicting no change gives 1.03", "least_change_taken_as_resolved": "0.65 eV"}}, "failed": {"barrier for electrons": "an error in a change of 1.63 eV, against a bar of 0.50 and 1.60 for predicting no change"}}, "known_limit": "Against 12 measured cases on GaN and SiC, ten of this method's conduction edges were within about 0.8 eV, as often high as low. MgO's was about 3 eV too low, and that of an oxide of Al and Ti 1.5 eV too high. So a change in the barrier for electrons between insulators was no better than predicting none.", "caveats": ["By our own rule, a cell is partly crystallised if its cations' strongest Bragg peak is over half a perfect crystal's. Glassy ones have 0.15 to 0.4 of it, and some lie between.", "The hybrid's gaps of these glasses can miss those of real films by about 2 eV either way. Silica's is 9.9 eV against a measured 8.9 (Afanas'ev and Stesmans, 2000), and MgO's barriers on GaN are 2.3 eV for holes and 0.1 for electrons, against a measured 1.2 and 2.8 (Supardan and colleagues, 2019)."], "against_photoemission": "This very pair wasn't compared. In the check's SiO₂ on 4H-SiC, the insulator's conduction edge over the channel's valence edge is 0.13 eV above one group's measured value, and the barrier for holes is 0.88 eV above one group's measured value. This design may miss by another amount.", "quench_ps": 13.8, "partly_crystallised": false, "strongest_bragg_peak_of_the_cations": 0.259, "barriers_ev": {"electrons": 3.259, "holes": 1.457}, "r2scan_gap_at_one_k_point_ev": 1.633, "largest_force_left_ev_angstrom": 0.076, "structure_from_learned_potential": {"lattice_angstrom": [[9.228, 5.328, 0.0], [-9.228, 5.328, 0.0], [0.0, 0.0, 46.599]], "sites_fractional": [["Si", 0.0002, 0.5003, 0.587], ["Si", 0.1669, 0.8354, 0.588], ["Si", 0.0003, 0.0005, 0.5866], ["Si", 0.1676, 0.3346, 0.5872], ["Si", 0.3338, 0.6652, 0.588], ["Si", 0.3308, 0.1646, 0.589], ["Si", 0.495, 0.4994, 0.5896], ["Si", 0.6669, 0.834, 0.5882], ["Si", 0.5031, 0.0005, 0.5881], ["Si", 0.6738, 0.3412, 0.5888], ["Si", 0.8372, 0.6673, 0.5873], ["Si", 0.8317, 0.1642, 0.5885], ["C", 0.1682, 0.6686, 0.5753], ["C", 0.3357, 0.001, 0.5752], ["C", 0.1679, 0.168, 0.5742], ["C", 0.3334, 0.5004, 0.5735], ["C", 0.4998, 0.8325, 0.5745], ["C", 0.5, 0.3334, 0.577], ["C", 0.6659, 0.6654, 0.5763], ["C", 0.8333, 0.9998, 0.5743], ["C", 0.6682, 0.17, 0.5752], ["C", 0.8359, 0.5019, 0.5729], ["C", 0.0012, 0.8344, 0.5737], ["C", 0.9986, 0.3314, 0.5752], ["Si", 0.167, 0.6674, 0.5342], ["Si", 0.3339, 0.0003, 0.5343], ["Si", 0.1672, 0.1671, 0.5338], ["Si", 0.3337, 0.5002, 0.5337], ["Si", 0.4997, 0.8329, 0.534], ["Si", 0.4997, 0.3332, 0.5349], ["Si", 0.666, 0.6663, 0.5346], ["Si", 0.8332, 1.0, 0.5339], ["Si", 0.6671, 0.1676, 0.5343], ["Si", 0.8336, 0.5001, 0.5334], ["Si", 0.0001, 0.8332, 0.5336], ["Si", 0.9992, 0.3325, 0.5341], ["C", 0.1667, 0.5, 0.5207], ["C", 0.3333, 0.8333, 0.5207], ["C", 0.1667, 1.0, 0.5207], ["C", 0.3333, 0.3333, 0.5207], ["C", 0.5, 0.6667, 0.5207], ["C", 0.5, 0.1667, 0.5207], ["C", 0.6667, 0.5, 0.5207], ["C", 0.8333, 0.8333, 0.5207], ["C", 0.6667, 1.0, 0.5207], ["C", 0.8333, 0.3333, 0.5207], ["C", 0.0, 0.6667, 0.5207], ["C", 0.0, 0.1667, 0.5207], ["Si", 0.1667, 0.5, 0.48], ["Si", 0.3333, 0.8333, 0.48], ["Si", 0.1667, 1.0, 0.48], ["Si", 0.3333, 0.3333, 0.48], ["Si", 0.5, 0.6667, 0.48], ["Si", 0.5, 0.1667, 0.48], ["Si", 0.6667, 0.5, 0.48], ["Si", 0.8333, 0.8333, 0.48], ["Si", 0.6667, 1.0, 0.48], ["Si", 0.8333, 0.3333, 0.48], ["Si", 0.0, 0.6667, 0.48], ["Si", 0.0, 0.1667, 0.48], ["C", 0.1667, 0.6667, 0.4665], ["C", 0.3333, 0.0, 0.4665], ["C", 0.1667, 0.1667, 0.4665], ["C", 0.3333, 0.5, 0.4665], ["C", 0.5, 0.8333, 0.4665], ["C", 0.5, 0.3333, 0.4665], ["C", 0.6667, 0.6667, 0.4665], ["C", 0.8333, 0.0, 0.4665], ["C", 0.6667, 0.1667, 0.4665], ["C", 0.8333, 0.5, 0.4665], ["C", 0.0, 0.8333, 0.4665], ["C", 0.0, 0.3333, 0.4665], ["Si", 0.1667, 0.6667, 0.426], ["Si", 0.3333, 0.0, 0.426], ["Si", 0.1667, 0.1667, 0.426], ["Si", 0.3333, 0.5, 0.426], ["Si", 0.5, 0.8333, 0.426], ["Si", 0.5, 0.3333, 0.426], ["Si", 0.6667, 0.6667, 0.426], ["Si", 0.8333, 0.0, 0.426], ["Si", 0.6667, 0.1667, 0.426], ["Si", 0.8333, 0.5, 0.426], ["Si", 0.0, 0.8333, 0.426], ["Si", 0.0, 0.3333, 0.426], ["C", 1.0, 0.5, 0.4126], ["C", 0.1667, 0.8333, 0.4126], ["C", 0.0, 0.0, 0.4126], ["C", 0.1667, 0.3333, 0.4126], ["C", 0.3333, 0.6667, 0.4126], ["C", 0.3333, 0.1667, 0.4126], ["C", 0.5, 0.5, 0.4126], ["C", 0.6667, 0.8333, 0.4126], ["C", 0.5, 1.0, 0.4126], ["C", 0.6667, 0.3333, 0.4126], ["C", 0.8333, 0.6667, 0.4126], ["C", 0.8333, 0.1667, 0.4126], ["Si", 1.0, 0.5, 0.372], ["Si", 0.1667, 0.8333, 0.372], ["Si", 0.0, 0.0, 0.372], ["Si", 0.1667, 0.3333, 0.372], ["Si", 0.3333, 0.6667, 0.372], ["Si", 0.3333, 0.1667, 0.372], ["Si", 0.5, 0.5, 0.372], ["Si", 0.6667, 0.8333, 0.372], ["Si", 0.5, 1.0, 0.372], ["Si", 0.6667, 0.3333, 0.372], ["Si", 0.8333, 0.6667, 0.372], ["Si", 0.8333, 0.1667, 0.372], ["C", 0.1667, 0.6667, 0.3584], ["C", 0.3333, 0.0, 0.3584], ["C", 0.1667, 0.1667, 0.3584], ["C", 0.3333, 0.5, 0.3584], ["C", 0.5, 0.8333, 0.3584], ["C", 0.5, 0.3333, 0.3584], ["C", 0.6667, 0.6667, 0.3584], ["C", 0.8333, 0.0, 0.3584], ["C", 0.6667, 0.1667, 0.3584], ["C", 0.8333, 0.5, 0.3584], ["C", 0.0, 0.8333, 0.3584], ["C", 0.0, 0.3333, 0.3584], ["H", 0.1667, 0.6667, 0.3355], ["H", 0.3333, 0.0, 0.3355], ["H", 0.1667, 0.1667, 0.3355], ["H", 0.3333, 0.5, 0.3355], ["H", 0.5, 0.8333, 0.3355], ["H", 0.5, 0.3333, 0.3355], ["H", 0.6667, 0.6667, 0.3355], ["H", 0.8333, 0.0, 0.3355], ["H", 0.6667, 0.1667, 0.3355], ["H", 0.8333, 0.5, 0.3355], ["H", 0.0, 0.8333, 0.3355], ["H", 0.0, 0.3333, 0.3355], ["Si", 0.0029, 0.5045, 0.0006], ["Si", 0.1695, 0.8397, 0.0008], ["Si", 0.9975, 0.0062, 0.9996], ["Si", 0.1671, 0.3392, 0.0015], ["Si", 0.3325, 0.6699, 0.0005], ["Si", 0.3335, 0.1705, 0.002], ["Si", 0.5023, 0.5063, 0.0004], ["Si", 0.6698, 0.8403, 0.0003], ["Si", 0.4979, 0.0061, 0.9998], ["Si", 0.6682, 0.3445, 0.9983], ["Si", 0.835, 0.6729, 0.001], ["Si", 0.8338, 0.1708, 0.0009], ["C", 0.1674, 0.6719, 0.014], ["C", 0.3341, 0.0044, 0.0151], ["C", 0.1656, 0.1705, 0.0131], ["C", 0.3358, 0.5047, 0.0139], ["C", 0.5007, 0.8385, 0.0121], ["C", 0.5011, 0.3386, 0.0134], ["C", 0.6677, 0.6725, 0.0139], ["C", 0.8336, 0.0045, 0.0147], ["C", 0.6665, 0.1741, 0.0117], ["C", 0.8356, 0.5049, 0.0131], ["C", 0.0015, 0.8401, 0.0125], ["C", 0.9996, 0.3367, 0.0142], ["Si", 0.1667, 0.6676, 0.0543], ["Si", 0.3336, 0.0004, 0.0548], ["Si", 0.166, 0.167, 0.0542], ["Si", 0.3341, 0.5008, 0.0543], ["Si", 0.5, 0.8342, 0.0537], ["Si", 0.5006, 0.3343, 0.0541], ["Si", 0.6667, 0.6678, 0.0543], ["Si", 0.8335, 0.0005, 0.0546], ["Si", 0.6664, 0.1684, 0.0535], ["Si", 0.8336, 0.5004, 0.054], ["Si", 0.0001, 0.8346, 0.0539], ["Si", 0.9997, 0.3337, 0.0545], ["C", 0.1667, 0.5, 0.0674], ["C", 0.3333, 0.8333, 0.0674], ["C", 0.1667, 1.0, 0.0674], ["C", 0.3333, 0.3333, 0.0674], ["C", 0.5, 0.6667, 0.0674], ["C", 0.5, 0.1667, 0.0674], ["C", 0.6667, 0.5, 0.0674], ["C", 0.8333, 0.8333, 0.0674], ["C", 0.6667, 1.0, 0.0674], ["C", 0.8333, 0.3333, 0.0674], ["C", 0.0, 0.6667, 0.0674], ["C", 0.0, 0.1667, 0.0674], ["Si", 0.1667, 0.5, 0.1081], ["Si", 0.3333, 0.8333, 0.1081], ["Si", 0.1667, 1.0, 0.1081], ["Si", 0.3333, 0.3333, 0.1081], ["Si", 0.5, 0.6667, 0.1081], ["Si", 0.5, 0.1667, 0.1081], ["Si", 0.6667, 0.5, 0.1081], ["Si", 0.8333, 0.8333, 0.1081], ["Si", 0.6667, 1.0, 0.1081], ["Si", 0.8333, 0.3333, 0.1081], ["Si", 0.0, 0.6667, 0.1081], ["Si", 0.0, 0.1667, 0.1081], ["C", 0.1667, 0.6667, 0.1216], ["C", 0.3333, 0.0, 0.1216], ["C", 0.1667, 0.1667, 0.1216], ["C", 0.3333, 0.5, 0.1216], ["C", 0.5, 0.8333, 0.1216], ["C", 0.5, 0.3333, 0.1216], ["C", 0.6667, 0.6667, 0.1216], ["C", 0.8333, 0.0, 0.1216], ["C", 0.6667, 0.1667, 0.1216], ["C", 0.8333, 0.5, 0.1216], ["C", 0.0, 0.8333, 0.1216], ["C", 0.0, 0.3333, 0.1216], ["Si", 0.1667, 0.6667, 0.1621], ["Si", 0.3333, 0.0, 0.1621], ["Si", 0.1667, 0.1667, 0.1621], ["Si", 0.3333, 0.5, 0.1621], ["Si", 0.5, 0.8333, 0.1621], ["Si", 0.5, 0.3333, 0.1621], ["Si", 0.6667, 0.6667, 0.1621], ["Si", 0.8333, 0.0, 0.1621], ["Si", 0.6667, 0.1667, 0.1621], ["Si", 0.8333, 0.5, 0.1621], ["Si", 0.0, 0.8333, 0.1621], ["Si", 0.0, 0.3333, 0.1621], ["C", 1.0, 0.5, 0.1755], ["C", 0.1667, 0.8333, 0.1755], ["C", 0.0, 0.0, 0.1755], ["C", 0.1667, 0.3333, 0.1755], ["C", 0.3333, 0.6667, 0.1755], ["C", 0.3333, 0.1667, 0.1755], ["C", 0.5, 0.5, 0.1755], ["C", 0.6667, 0.8333, 0.1755], ["C", 0.5, 1.0, 0.1755], ["C", 0.6667, 0.3333, 0.1755], ["C", 0.8333, 0.6667, 0.1755], ["C", 0.8333, 0.1667, 0.1755], ["Si", 1.0, 0.5, 0.2161], ["Si", 0.1667, 0.8333, 0.2161], ["Si", 0.0, 0.0, 0.2161], ["Si", 0.1667, 0.3333, 0.2161], ["Si", 0.3333, 0.6667, 0.2161], ["Si", 0.3333, 0.1667, 0.2161], ["Si", 0.5, 0.5, 0.2161], ["Si", 0.6667, 0.8333, 0.2161], ["Si", 0.5, 1.0, 0.2161], ["Si", 0.6667, 0.3333, 0.2161], ["Si", 0.8333, 0.6667, 0.2161], ["Si", 0.8333, 0.1667, 0.2161], ["C", 0.1667, 0.6667, 0.2297], ["C", 0.3333, 0.0, 0.2297], ["C", 0.1667, 0.1667, 0.2297], ["C", 0.3333, 0.5, 0.2297], ["C", 0.5, 0.8333, 0.2297], ["C", 0.5, 0.3333, 0.2297], ["C", 0.6667, 0.6667, 0.2297], ["C", 0.8333, 0.0, 0.2297], ["C", 0.6667, 0.1667, 0.2297], ["C", 0.8333, 0.5, 0.2297], ["C", 0.0, 0.8333, 0.2297], ["C", 0.0, 0.3333, 0.2297], ["H", 0.1667, 0.6667, 0.2526], ["H", 0.3333, 0.0, 0.2526], ["H", 0.1667, 0.1667, 0.2526], ["H", 0.3333, 0.5, 0.2526], ["H", 0.5, 0.8333, 0.2526], ["H", 0.5, 0.3333, 0.2526], ["H", 0.6667, 0.6667, 0.2526], ["H", 0.8333, 0.0, 0.2526], ["H", 0.6667, 0.1667, 0.2526], ["H", 0.8333, 0.5, 0.2526], ["H", 0.0, 0.8333, 0.2526], ["H", 0.0, 0.3333, 0.2526], ["O", 0.4045, 0.7466, 0.7258], ["O", 0.2877, 0.8401, 0.8819], ["O", 0.8778, 0.5344, 0.6702], ["Si", 0.8591, 0.5208, 0.6372], ["O", 0.7901, 0.97, 0.8137], ["O", 0.4342, 0.5044, 0.8223], ["O", 0.073, 0.1151, 0.7106], ["O", 0.1894, 0.8633, 0.9657], ["O", 0.6678, 0.8532, 0.6232], ["O", 0.6458, 0.1049, 0.7235], ["Si", 0.5588, 0.5112, 0.8425], ["Si", 0.0061, 0.7374, 0.741], ["O", 0.0675, 0.8025, 0.7723], ["O", 0.1783, 0.352, 0.6222], ["Si", 0.3328, 0.0009, 0.8862], ["O", 0.8366, 0.5902, 0.8726], ["Ba", 0.907, 0.0636, 0.7656], ["Si", 0.6651, 0.9932, 0.6372], ["O", 0.3021, 0.1404, 0.6244], ["O", 0.5614, 0.9168, 0.7718], ["O", 0.6592, 0.9827, 0.6715], ["O", 0.7087, 0.2411, 0.6753], ["Si", 0.4034, 0.6278, 0.808], ["O", 0.1838, 0.0933, 0.77], ["Si", 0.1531, 0.9947, 0.636], ["Si", 0.6488, 0.9358, 0.8302], ["O", 0.0108, 0.4486, 0.7809], ["O", 0.5055, 0.7689, 0.8274], ["O", 0.6027, 0.5878, 0.705], ["Si", 0.1685, 0.5041, 0.9519], ["O", 0.0252, 0.5032, 0.9657], ["O", 0.5092, 0.3697, 0.863], ["Si", 0.7488, 0.6608, 0.8875], ["O", 0.8316, 0.153, 0.9658], ["O", 0.0135, 0.3192, 0.8288], ["Si", 0.5185, 0.0266, 0.7873], ["O", 0.0501, 0.3594, 0.7316], ["O", 0.8426, 0.836, 0.8894], ["O", 0.5293, 0.2827, 0.7295], ["Si", 0.8283, 0.0111, 0.9515], ["O", 0.0159, 0.0005, 0.6215], ["Ba", 0.2053, 0.2449, 0.9153], ["O", 0.7045, 0.3782, 0.6233], ["Si", 0.827, 0.9806, 0.8837], ["O", 0.9696, 0.5415, 0.8301], ["Si", 0.0888, 0.2529, 0.8496], ["O", 0.1603, 0.945, 0.8181], ["Si", 0.9814, 0.4458, 0.7461], ["O", 0.6865, 0.5726, 0.9178], ["O", 0.2332, 0.0614, 0.8706], ["Si", 0.0582, 0.4738, 0.8135], ["O", 0.8194, 0.6639, 0.966], ["O", 0.9774, 0.0152, 0.964], ["Ba", 0.3131, 0.3311, 0.7351], ["O", 0.0933, 0.8657, 0.7175], ["O", 0.8512, 0.6574, 0.6219], ["Si", 0.6003, 0.0864, 0.6888], ["O", 0.165, 0.8562, 0.6232], ["O", 0.1629, 0.1851, 0.8291], ["O", 0.4322, 0.0188, 0.6838], ["O", 0.5711, 0.031, 0.821], ["O", 0.3271, 0.153, 0.9668], ["Si", 0.5399, 0.2391, 0.8525], ["Ba", 0.5709, 0.3779, 0.6759], ["Si", 0.3285, 0.0105, 0.953], ["O", 0.6914, 0.8637, 0.965], ["O", 0.6173, 0.1873, 0.7747], ["O", 0.8578, 0.8534, 0.6979], ["O", 0.8124, 0.1383, 0.6239], ["O", 0.3158, 0.0377, 0.92], ["O", 0.1687, 0.3585, 0.9665], ["O", 0.4153, 0.1711, 0.8275], ["Si", 0.7344, 0.7236, 0.7188], ["O", 0.2853, 0.4816, 0.671], ["Ba", 0.3441, 0.6503, 0.8792], ["O", 0.4372, 0.6376, 0.7744], ["Ba", 0.2608, 0.756, 0.686], ["O", 0.7035, 0.5403, 0.8247], ["O", 0.714, 0.3239, 0.8464], ["Si", 0.8128, 0.5004, 0.8425], ["O", 0.4641, 0.4934, 0.6247], ["O", 0.9888, 0.5005, 0.622], ["O", 0.4739, 0.0108, 0.9646], ["O", 0.3115, 0.6478, 0.9658], ["Ba", 0.9739, 0.293, 0.6778], ["Si", 0.2411, 0.0924, 0.8357], ["O", 0.525, 0.9971, 0.623], ["O", 0.2065, 0.3697, 0.8704], ["Si", 0.0342, 0.9595, 0.6992], ["Si", 0.6433, 0.2401, 0.7409], ["O", 0.1245, 0.9786, 0.6692], ["O", 0.6771, 0.8064, 0.7415], ["O", 0.5004, 0.1234, 0.878], ["O", 0.3286, 0.6431, 0.6232], ["O", 0.8257, 0.0282, 0.9175], ["O", 0.9713, 0.1179, 0.8707], ["O", 0.6825, 0.9474, 0.866], ["O", 0.8095, 0.3747, 0.7412], ["O", 0.609, 0.6345, 0.868], ["Si", 0.6758, 0.5302, 0.9512], ["Si", 0.5144, 0.7782, 0.7504], ["O", 0.5252, 0.5142, 0.965], ["O", 0.6706, 0.3806, 0.9632], ["O", 0.1809, 0.4873, 0.9192], ["O", 0.0487, 0.6132, 0.7346], ["Si", 0.3174, 0.4947, 0.6382], ["Si", 0.1937, 0.961, 0.7832], ["O", 0.2352, 0.5804, 0.8167], ["O", 0.8363, 0.6852, 0.7398], ["O", 0.3493, 0.9658, 0.7813]]}, "structure_after_r2scan": {"lattice_angstrom": [[9.228, 5.328, 0.0], [-9.228, 5.328, 0.0], [0.0, 0.0, 46.599]], "sites_fractional": [["Si", 0.998, 0.4986, 0.5876], ["Si", 0.1655, 0.8318, 0.5875], ["Si", 0.9991, 0.9976, 0.5868], ["Si", 0.1662, 0.3323, 0.5871], ["Si", 0.3326, 0.663, 0.5876], ["Si", 0.3288, 0.1611, 0.5893], ["Si", 0.4938, 0.497, 0.5895], ["Si", 0.6657, 0.831, 0.5877], ["Si", 0.5023, 0.9978, 0.5882], ["Si", 0.6717, 0.338, 0.5886], ["Si", 0.835, 0.6648, 0.5871], ["Si", 0.8305, 0.1614, 0.5886], ["C", 0.1665, 0.6655, 0.5752], ["C", 0.335, 0.9986, 0.5752], ["C", 0.1664, 0.1658, 0.5743], ["C", 0.3322, 0.4981, 0.5734], ["C", 0.4985, 0.8304, 0.5743], ["C", 0.4981, 0.3306, 0.577], ["C", 0.6644, 0.663, 0.5759], ["C", 0.8329, 0.9977, 0.5742], ["C", 0.667, 0.1676, 0.5752], ["C", 0.8341, 0.4995, 0.5729], ["C", 0.9996, 0.832, 0.5735], ["C", 0.9972, 0.3299, 0.5755], ["Si", 0.1666, 0.6667, 0.5342], ["Si", 0.3341, 1.0, 0.5344], ["Si", 0.167, 0.1668, 0.534], ["Si", 0.3335, 0.4998, 0.5337], ["Si", 0.4994, 0.8325, 0.5341], ["Si", 0.4992, 0.3326, 0.535], ["Si", 0.6658, 0.6657, 0.5346], ["Si", 0.8334, 0.9997, 0.534], ["Si", 0.6669, 0.1672, 0.5345], ["Si", 0.8335, 0.4997, 0.5335], ["Si", 0.9998, 0.8328, 0.5337], ["Si", 0.9988, 0.3323, 0.5344], ["C", 0.1667, 0.5, 0.5207], ["C", 0.3333, 0.8333, 0.5207], ["C", 0.1667, 1.0, 0.5207], ["C", 0.3333, 0.3333, 0.5207], ["C", 0.5, 0.6667, 0.5207], ["C", 0.5, 0.1667, 0.5207], ["C", 0.6667, 0.5, 0.5207], ["C", 0.8333, 0.8333, 0.5207], ["C", 0.6667, 1.0, 0.5207], ["C", 0.8333, 0.3333, 0.5207], ["C", 0.0, 0.6667, 0.5207], ["C", 0.0, 0.1667, 0.5207], ["Si", 0.1667, 0.5, 0.48], ["Si", 0.3333, 0.8333, 0.48], ["Si", 0.1667, 1.0, 0.48], ["Si", 0.3333, 0.3333, 0.48], ["Si", 0.5, 0.6667, 0.48], ["Si", 0.5, 0.1667, 0.48], ["Si", 0.6667, 0.5, 0.48], ["Si", 0.8333, 0.8333, 0.48], ["Si", 0.6667, 1.0, 0.48], ["Si", 0.8333, 0.3333, 0.48], ["Si", 0.0, 0.6667, 0.48], ["Si", 0.0, 0.1667, 0.48], ["C", 0.1667, 0.6667, 0.4665], ["C", 0.3333, 0.0, 0.4665], ["C", 0.1667, 0.1667, 0.4665], ["C", 0.3333, 0.5, 0.4665], ["C", 0.5, 0.8333, 0.4665], ["C", 0.5, 0.3333, 0.4665], ["C", 0.6667, 0.6667, 0.4665], ["C", 0.8333, 0.0, 0.4665], ["C", 0.6667, 0.1667, 0.4665], ["C", 0.8333, 0.5, 0.4665], ["C", 0.0, 0.8333, 0.4665], ["C", 0.0, 0.3333, 0.4665], ["Si", 0.1667, 0.6667, 0.426], ["Si", 0.3333, 0.0, 0.426], ["Si", 0.1667, 0.1667, 0.426], ["Si", 0.3333, 0.5, 0.426], ["Si", 0.5, 0.8333, 0.426], ["Si", 0.5, 0.3333, 0.426], ["Si", 0.6667, 0.6667, 0.426], ["Si", 0.8333, 0.0, 0.426], ["Si", 0.6667, 0.1667, 0.426], ["Si", 0.8333, 0.5, 0.426], ["Si", 0.0, 0.8333, 0.426], ["Si", 0.0, 0.3333, 0.426], ["C", 1.0, 0.5, 0.4126], ["C", 0.1667, 0.8333, 0.4126], ["C", 0.0, 0.0, 0.4126], ["C", 0.1667, 0.3333, 0.4126], ["C", 0.3333, 0.6667, 0.4126], ["C", 0.3333, 0.1667, 0.4126], ["C", 0.5, 0.5, 0.4126], ["C", 0.6667, 0.8333, 0.4126], ["C", 0.5, 1.0, 0.4126], ["C", 0.6667, 0.3333, 0.4126], ["C", 0.8333, 0.6667, 0.4126], ["C", 0.8333, 0.1667, 0.4126], ["Si", 1.0, 0.5, 0.372], ["Si", 0.1667, 0.8333, 0.372], ["Si", 0.0, 0.0, 0.372], ["Si", 0.1667, 0.3333, 0.372], ["Si", 0.3333, 0.6667, 0.372], ["Si", 0.3333, 0.1667, 0.372], ["Si", 0.5, 0.5, 0.372], ["Si", 0.6667, 0.8333, 0.372], ["Si", 0.5, 1.0, 0.372], ["Si", 0.6667, 0.3333, 0.372], ["Si", 0.8333, 0.6667, 0.372], ["Si", 0.8333, 0.1667, 0.372], ["C", 0.1667, 0.6667, 0.3584], ["C", 0.3333, 0.0, 0.3584], ["C", 0.1667, 0.1667, 0.3584], ["C", 0.3333, 0.5, 0.3584], ["C", 0.5, 0.8333, 0.3584], ["C", 0.5, 0.3333, 0.3584], ["C", 0.6667, 0.6667, 0.3584], ["C", 0.8333, 0.0, 0.3584], ["C", 0.6667, 0.1667, 0.3584], ["C", 0.8333, 0.5, 0.3584], ["C", 0.0, 0.8333, 0.3584], ["C", 0.0, 0.3333, 0.3584], ["H", 0.1667, 0.6667, 0.3355], ["H", 0.3333, 0.0, 0.3355], ["H", 0.1667, 0.1667, 0.3355], ["H", 0.3333, 0.5, 0.3355], ["H", 0.5, 0.8333, 0.3355], ["H", 0.5, 0.3333, 0.3355], ["H", 0.6667, 0.6667, 0.3355], ["H", 0.8333, 0.0, 0.3355], ["H", 0.6667, 0.1667, 0.3355], ["H", 0.8333, 0.5, 0.3355], ["H", 0.0, 0.8333, 0.3355], ["H", 0.0, 0.3333, 0.3355], ["Si", 0.0028, 0.501, 0.9999], ["Si", 0.1688, 0.8364, 0.0007], ["Si", 0.9974, 0.0022, 0.9998], ["Si", 0.167, 0.3356, 0.0013], ["Si", 0.3313, 0.6657, 0.9999], ["Si", 0.3332, 0.1676, 0.0018], ["Si", 0.5022, 0.5026, 0.0001], ["Si", 0.6686, 0.8361, 0.0002], ["Si", 0.4976, 0.0024, 0.9998], ["Si", 0.6678, 0.3397, 0.9987], ["Si", 0.834, 0.6686, 0.0006], ["Si", 0.8335, 0.1664, 0.0001], ["C", 0.167, 0.669, 0.0137], ["C", 0.3338, 0.0017, 0.0151], ["C", 0.1655, 0.1675, 0.0131], ["C", 0.3358, 0.5017, 0.0137], ["C", 0.4996, 0.8347, 0.012], ["C", 0.5005, 0.3352, 0.0135], ["C", 0.6673, 0.6694, 0.0138], ["C", 0.8329, 0.0012, 0.0146], ["C", 0.6669, 0.1704, 0.0116], ["C", 0.8359, 0.5018, 0.0131], ["C", 0.0005, 0.8361, 0.0125], ["C", 0.9986, 0.333, 0.0139], ["Si", 0.1666, 0.6671, 0.054], ["Si", 0.3336, 1.0, 0.0547], ["Si", 0.1659, 0.1666, 0.0541], ["Si", 0.3343, 0.5004, 0.0541], ["Si", 0.4996, 0.8333, 0.0535], ["Si", 0.5003, 0.3336, 0.054], ["Si", 0.6665, 0.6672, 0.0541], ["Si", 0.8334, 0.0001, 0.0544], ["Si", 0.6666, 0.1677, 0.0534], ["Si", 0.8339, 0.4999, 0.0538], ["Si", 0.9998, 0.8337, 0.0538], ["Si", 0.9992, 0.3329, 0.0541], ["C", 0.1667, 0.5, 0.0674], ["C", 0.3333, 0.8333, 0.0674], ["C", 0.1667, 1.0, 0.0674], ["C", 0.3333, 0.3333, 0.0674], ["C", 0.5, 0.6667, 0.0674], ["C", 0.5, 0.1667, 0.0674], ["C", 0.6667, 0.5, 0.0674], ["C", 0.8333, 0.8333, 0.0674], ["C", 0.6667, 1.0, 0.0674], ["C", 0.8333, 0.3333, 0.0674], ["C", 0.0, 0.6667, 0.0674], ["C", 0.0, 0.1667, 0.0674], ["Si", 0.1667, 0.5, 0.1081], ["Si", 0.3333, 0.8333, 0.1081], ["Si", 0.1667, 1.0, 0.1081], ["Si", 0.3333, 0.3333, 0.1081], ["Si", 0.5, 0.6667, 0.1081], ["Si", 0.5, 0.1667, 0.1081], ["Si", 0.6667, 0.5, 0.1081], ["Si", 0.8333, 0.8333, 0.1081], ["Si", 0.6667, 1.0, 0.1081], ["Si", 0.8333, 0.3333, 0.1081], ["Si", 0.0, 0.6667, 0.1081], ["Si", 0.0, 0.1667, 0.1081], ["C", 0.1667, 0.6667, 0.1216], ["C", 0.3333, 0.0, 0.1216], ["C", 0.1667, 0.1667, 0.1216], ["C", 0.3333, 0.5, 0.1216], ["C", 0.5, 0.8333, 0.1216], ["C", 0.5, 0.3333, 0.1216], ["C", 0.6667, 0.6667, 0.1216], ["C", 0.8333, 0.0, 0.1216], ["C", 0.6667, 0.1667, 0.1216], ["C", 0.8333, 0.5, 0.1216], ["C", 0.0, 0.8333, 0.1216], ["C", 0.0, 0.3333, 0.1216], ["Si", 0.1667, 0.6667, 0.1621], ["Si", 0.3333, 0.0, 0.1621], ["Si", 0.1667, 0.1667, 0.1621], ["Si", 0.3333, 0.5, 0.1621], ["Si", 0.5, 0.8333, 0.1621], ["Si", 0.5, 0.3333, 0.1621], ["Si", 0.6667, 0.6667, 0.1621], ["Si", 0.8333, 0.0, 0.1621], ["Si", 0.6667, 0.1667, 0.1621], ["Si", 0.8333, 0.5, 0.1621], ["Si", 0.0, 0.8333, 0.1621], ["Si", 0.0, 0.3333, 0.1621], ["C", 1.0, 0.5, 0.1755], ["C", 0.1667, 0.8333, 0.1755], ["C", 0.0, 0.0, 0.1755], ["C", 0.1667, 0.3333, 0.1755], ["C", 0.3333, 0.6667, 0.1755], ["C", 0.3333, 0.1667, 0.1755], ["C", 0.5, 0.5, 0.1755], ["C", 0.6667, 0.8333, 0.1755], ["C", 0.5, 1.0, 0.1755], ["C", 0.6667, 0.3333, 0.1755], ["C", 0.8333, 0.6667, 0.1755], ["C", 0.8333, 0.1667, 0.1755], ["Si", 1.0, 0.5, 0.2161], ["Si", 0.1667, 0.8333, 0.2161], ["Si", 0.0, 0.0, 0.2161], ["Si", 0.1667, 0.3333, 0.2161], ["Si", 0.3333, 0.6667, 0.2161], ["Si", 0.3333, 0.1667, 0.2161], ["Si", 0.5, 0.5, 0.2161], ["Si", 0.6667, 0.8333, 0.2161], ["Si", 0.5, 1.0, 0.2161], ["Si", 0.6667, 0.3333, 0.2161], ["Si", 0.8333, 0.6667, 0.2161], ["Si", 0.8333, 0.1667, 0.2161], ["C", 0.1667, 0.6667, 0.2297], ["C", 0.3333, 0.0, 0.2297], ["C", 0.1667, 0.1667, 0.2297], ["C", 0.3333, 0.5, 0.2297], ["C", 0.5, 0.8333, 0.2297], ["C", 0.5, 0.3333, 0.2297], ["C", 0.6667, 0.6667, 0.2297], ["C", 0.8333, 0.0, 0.2297], ["C", 0.6667, 0.1667, 0.2297], ["C", 0.8333, 0.5, 0.2297], ["C", 0.0, 0.8333, 0.2297], ["C", 0.0, 0.3333, 0.2297], ["H", 0.1667, 0.6667, 0.2526], ["H", 0.3333, 0.0, 0.2526], ["H", 0.1667, 0.1667, 0.2526], ["H", 0.3333, 0.5, 0.2526], ["H", 0.5, 0.8333, 0.2526], ["H", 0.5, 0.3333, 0.2526], ["H", 0.6667, 0.6667, 0.2526], ["H", 0.8333, 0.0, 0.2526], ["H", 0.6667, 0.1667, 0.2526], ["H", 0.8333, 0.5, 0.2526], ["H", 0.0, 0.8333, 0.2526], ["H", 0.0, 0.3333, 0.2526], ["O", 0.4088, 0.7239, 0.7262], ["O", 0.2891, 0.8092, 0.8894], ["O", 0.855, 0.5272, 0.6705], ["Si", 0.8512, 0.5172, 0.6375], ["O", 0.7972, 0.943, 0.8143], ["O", 0.4395, 0.4661, 0.8208], ["O", 0.0697, 0.0764, 0.7132], ["O", 0.1883, 0.8601, 0.9657], ["O", 0.666, 0.8475, 0.6225], ["O", 0.6567, 0.0798, 0.7253], ["Si", 0.5622, 0.4734, 0.8418], ["Si", 0.0015, 0.693, 0.7391], ["O", 0.0639, 0.7536, 0.7708], ["O", 0.1778, 0.3492, 0.6221], ["Si", 0.3312, 0.9708, 0.8883], ["O", 0.8373, 0.5549, 0.8728], ["Ba", 0.8974, 0.0269, 0.7635], ["Si", 0.665, 0.9867, 0.6371], ["O", 0.2987, 0.1321, 0.6246], ["O", 0.5678, 0.8828, 0.7725], ["O", 0.6616, 0.9671, 0.6712], ["O", 0.7329, 0.2302, 0.6786], ["Si", 0.4084, 0.5922, 0.8083], ["O", 0.1859, 0.0444, 0.7699], ["Si", 0.1502, 0.9844, 0.6361], ["Si", 0.6536, 0.9009, 0.8306], ["O", 0.0419, 0.4414, 0.7807], ["O", 0.5161, 0.7314, 0.8273], ["O", 0.5938, 0.5525, 0.7049], ["Si", 0.1681, 0.4962, 0.9511], ["O", 0.0256, 0.4973, 0.9651], ["O", 0.5082, 0.3312, 0.862], ["Si", 0.751, 0.6297, 0.8867], ["O", 0.8302, 0.1433, 0.9649], ["O", 0.0222, 0.2835, 0.8266], ["Si", 0.5121, 0.9814, 0.7886], ["O", 0.0392, 0.3113, 0.7332], ["O", 0.844, 0.8051, 0.8893], ["O", 0.539, 0.2556, 0.731], ["Si", 0.8276, 0.0, 0.9513], ["O", 0.0151, 0.9949, 0.6218], ["Ba", 0.1876, 0.2174, 0.9162], ["O", 0.7002, 0.3714, 0.6232], ["Si", 0.8298, 0.95, 0.8836], ["O", 0.9717, 0.5003, 0.8313], ["Si", 0.0936, 0.2174, 0.8487], ["O", 0.1533, 0.8984, 0.8182], ["Si", 0.9847, 0.4106, 0.7474], ["O", 0.6846, 0.5476, 0.9174], ["O", 0.2275, 0.0168, 0.8701], ["Si", 0.0681, 0.4436, 0.8141], ["O", 0.8174, 0.6559, 0.9656], ["O", 0.977, 0.0071, 0.9642], ["Ba", 0.3166, 0.2805, 0.7409], ["O", 0.0885, 0.8242, 0.7159], ["O", 0.8461, 0.6536, 0.6216], ["Si", 0.6162, 0.0745, 0.6907], ["O", 0.1628, 0.8487, 0.6226], ["O", 0.1677, 0.1473, 0.8289], ["O", 0.4499, 0.0185, 0.685], ["O", 0.5665, 0.9876, 0.8221], ["O", 0.327, 0.1488, 0.9666], ["Si", 0.5382, 0.1991, 0.8524], ["Ba", 0.5667, 0.3418, 0.6765], ["Si", 0.3289, 0.0059, 0.9532], ["O", 0.6889, 0.8559, 0.9649], ["O", 0.6001, 0.1438, 0.7767], ["O", 0.8531, 0.8189, 0.6981], ["O", 0.8114, 0.1326, 0.6239], ["O", 0.3182, 0.0326, 0.9201], ["O", 0.1684, 0.3519, 0.9663], ["O", 0.4131, 0.1258, 0.8275], ["Si", 0.7298, 0.6844, 0.7184], ["O", 0.2799, 0.4824, 0.6704], ["Ba", 0.3458, 0.6233, 0.8782], ["O", 0.4333, 0.6018, 0.7743], ["Ba", 0.2784, 0.7459, 0.6857], ["O", 0.7075, 0.5009, 0.8244], ["O", 0.7133, 0.2843, 0.8469], ["Si", 0.8141, 0.4608, 0.8431], ["O", 0.4622, 0.4906, 0.6246], ["O", 0.9845, 0.5013, 0.6226], ["O", 0.4739, 0.006, 0.9647], ["O", 0.31, 0.6407, 0.9651], ["Ba", 0.9913, 0.2655, 0.6782], ["Si", 0.2386, 0.0475, 0.8354], ["O", 0.5256, 0.9934, 0.6232], ["O", 0.207, 0.3362, 0.8699], ["Si", 0.0294, 0.9236, 0.6997], ["Si", 0.6462, 0.2082, 0.744], ["O", 0.121, 0.9598, 0.6693], ["O", 0.6756, 0.7664, 0.7421], ["O", 0.498, 0.0857, 0.8784], ["O", 0.3277, 0.641, 0.6228], ["O", 0.8321, 0.0065, 0.9171], ["O", 0.9736, 0.0849, 0.87], ["O", 0.6832, 0.9127, 0.8665], ["O", 0.8115, 0.3388, 0.7489], ["O", 0.612, 0.5992, 0.8667], ["Si", 0.6752, 0.5188, 0.9512], ["Si", 0.5149, 0.7432, 0.7509], ["O", 0.5264, 0.508, 0.9647], ["O", 0.6702, 0.3709, 0.9635], ["O", 0.1778, 0.4717, 0.9186], ["O", 0.0426, 0.5683, 0.7315], ["Si", 0.3167, 0.493, 0.6377], ["Si", 0.188, 0.9085, 0.7834], ["O", 0.2443, 0.5498, 0.8193], ["O", 0.8321, 0.6417, 0.7382], ["O", 0.3413, 0.9075, 0.7827]]}, "definitions": "The barrier for holes is the channel's valence edge less the insulator's, and that for electrons is the insulator's conduction edge less the channel's. By our own rule, the glass's valence edge passes over one filled level for every 20 anions, which in oxides usually puts it 0.2 to 0.7 eV under the highest, and with nitrogen can put it further. Its conduction edge passes over up to as many empty levels that are spread over fewer than ten atoms.", "run_times": ["r²SCAN and HSE06 on the channel's crystal (8 atoms): 8 s on 16 vCPUs (Intel Xeon).", "melt, quench and vibrations of the glass with PET-MAD, 6 runs (112 atoms): 2,638 to 3,218 s each on 4 vCPUs (AMD EPYC).", "r²SCAN relaxation of the glass in the DFT code, 6 runs (112 atoms): 131 to 828 s each on 16 vCPUs (AMD EPYC, Intel Xeon).", "levels of the glass in the DFT code, once with HSE06 and twice with dielectric-dependent PBE0, 6 runs (112 atoms): 359 to 433 s each on 16 vCPUs (AMD EPYC).", "melt and quench of the insulator on the channel with PET-MAD, 10 runs (278 atoms): 1,139 to 3,439 s each on 16 vCPUs (AMD EPYC, Intel Xeon).", "r²SCAN relaxation of the stack in the DFT code, 10 runs (374 atoms): 170 to 473 s each on 16 vCPUs (Intel Xeon)."]}